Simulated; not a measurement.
{"formula": "Pb2Gd2O7", "space_group": "Fd-3m", "property": "refractive index and optical absorption", "method": {"name": "r²SCAN by independent particles, moved to HSE06's gap, without excitons, local fields, phonons or spin–orbit coupling", "program": "dft", "known_error": "We have no test on magnets, and in our tests on 54 other crystals with direct gaps over 1.2 eV, it missed the refractive index measured below the gap by 3% on average."}, "notes": ["In a magnet one shift for all transitions is crude, and those within an ion's own shell, which colour many such crystals, are missing. If p, d or f levels of Pb form a band edge, spin–orbit coupling mixes them, which can brighten a weak or forbidden transition, though not one that parity forbids. r²SCAN misplaces the f levels of Gd, so the transitions from or to them are unreliable.", "The onsets share the error of HSE06's gap. In our tests on 150 semiconductors to which it gave 1 to 4 eV, HSE06 missed the measured gap by 0.3 eV on average, and was up to about 1 eV too narrow in ionic ones.", "The remaining notes are on the crystal's structure and ground state.", "The gap in r²SCAN is typically 20 to 30% too narrow, by our tests.", "r²SCAN can choose the wrong magnetic order, or give one to a crystal that really has none."], "caution": "Some of these results are doubtful; see the notes after them.", "values": {"refractive_index_at_long_wavelengths": 2.19, "electronic_permittivity": 4.8, "refractive_index_at_589_nm": 2.29, "abbe_number": null, "onset_of_direct_absorption_at_1_per_μm_eV": 2.95, "onset_above_band_gap_eV": 0.69, "onset_of_direct_absorption_at_10_per_μm_eV": 3.52, "direct_absorption_at_589_nm_per_μm": 0, "efficiency_of_an_ideal_solar_cell_0.5_μm_thick_by_direct_absorption_percent": 4.0}, "structure": {"origin_choice": 2, "cell": {"a": 10.748}, "sites": [["Pb", "16c", 0, 0, 0], ["Gd", "16d", 0.5, 0.5, 0.5], ["O", "8b", 0.375, 0.375, 0.375], ["O", "48f", 0.3455, 0.125, 0.125]], "relaxed_in": "r²SCAN", "starting_structure": "a guess, made by putting other elements into another crystal's structure, and relaxing or resizing it with learned potentials"}, "ground_state": {"method": "r²SCAN", "program": "dft", "energy_above_hull_meV_per_atom": 0, "magnetic_order": "antiferromagnetic"}, "notes_on_the_results": {"notes": ["Every transition is moved up by 0.78 eV, which makes the least direct gap 2.26 eV, as in HSE06. That is also its band gap.", "The transition across r²SCAN's least direct gap, at Γ, is forbidden or nearly so: its Kane energy 2|p|²/m is under 0.01 eV. The first transition at that point whose mean Kane energy is 1 eV or more lies 0.68 eV higher.", "Direct absorption that is under 1 per μm, but can still matter in a thick piece, begins at the least direct gap of 2.26 eV.", "The polarisations' onsets lie close together: their spread, from where one reaches 1 per μm to where all do, is 0.01 eV.", "Up to 9 eV, the mean ε₂, smoothed by 0.1 eV, has peaks of 3.6 at 4.2 eV, 3.1 at 4.8 eV, 4.3 at 6.1 eV and 4.9 at 7.4 eV.", "The index rises by 0.0983 from 656 to 486 nm, for an Abbe number of 13.2, which doesn't count, since the crystal absorbs at or near those wavelengths.", "Sunlight (AM1.5G) offers 9.6 mA/cm² above the band gap of 2.26 eV, of which a film 500 nm thick on a mirror, with no reflection at its front, absorbs 2.3. With only the radiative loss of a perfect absorber with that gap, a film's efficiency would be 4.0%.", "The order of its spins splits polarisations that the given structure makes alike, so the spread of the onsets is unsure, and the birefringence may owe something to that order."]}, "run_times": {"this_property": ["HSE06 single point with band energies (22 atoms, 3×3×3 k-mesh, bands at 4 k-points, spin-polarised): 77 s on 16 vCPUs (Intel Xeon).", "r²SCAN single point with independent-particle optics (22 atoms, 5×5×5 k-mesh, 221 bands, k·p interpolation between the k-points, spin-polarised): 1.9 min on 16 vCPUs (AMD EPYC).", "r²SCAN single point with independent-particle optics (22 atoms, 5×5×5 k-mesh, 1 k-point for the optics, 77 empty bands, spin-polarised): 55 s on 16 vCPUs (Intel Xeon).", "Together these used 65 vCPU-minutes."]}}